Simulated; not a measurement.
{"formula": "YCoC", "space_group": "P4_2/mmc", "property": "surface energy and work function", "of": {"face": "(0 0 1)", "terminations": ["Y, with CoC at 1.74 Å beneath it as cut", "CoC, with Y at 1.74 Å beneath it as cut"]}, "method": {"name": "r²SCAN on a slab", "program": "dft", "known_error": "In our r²SCAN tests on four faces of Fe and Ni, work functions were 0.25 to 1.0 eV too low, and Fe's mean surface energy matched measurement; other magnets' are untested."}, "notes": ["The slab was started in the crystal's magnetic order, and no other was tried at the face.", "The surface stress is rough: in our test on one face of a metal, it went from 0.8 to 1.9 N/m with the mesh and the thickness.", "The moments are sizes, for each element's outermost atoms, however deep those lie. Each is within a sphere whose radius is about 0.4 of its atom's shortest bond, so a change in that bond at the face changes the value by that alone.", "The cut breaks 30.3 Y–Co (3.10 Å), 15.2 Y–C (2.51 Å) and 7.6 Y–Y (3.47 Å) bonds per nm², for the two new faces together.", "The slab's two sides differ, so its energy and stress are their means, and any pair of numbers is in the order of the terminations.", "The slab is bare and stoichiometric. A learned potential (PET-OMat) chose its cut and starting positions, from which r²SCAN relaxed it, with its middle held. A reconstruction may have been missed, and no other thickness was tried.", "The remaining notes are on the crystal's structure and ground state.", "r²SCAN can give a metal moments that are too large, or that the real one lacks, and can choose the wrong order."], "structure": {"cell": {"a": 3.632, "c": 6.946}, "sites": [["Y", "2e", 0, 0, 0.25], ["Co", "2b", 0.5, 0.5, 0], ["C", "2c", 0, 0.5, 0]], "relaxed_in": "r²SCAN", "starting_structure": "a calculated one from the Materials Project", "slab": {"atoms": 48, "thickness_A": 13.9, "surface_cell": {"a": 7.26, "b": 7.26, "gamma": 90.0}}}, "values": {"mean_surface_energy_J_per_m2": 2.24, "work_function_eV": [3.32, 5.24], "mean_tensile_surface_stress_averaged_over_directions_N_per_m": 0.6, "outer_atoms_move_out_from_slab_middle_A": [{"Y": -0.12}, {"Co": -0.11, "C": -0.1}], "moment_within_spheres_of_topmost_atoms_μB": [{"Co": 1.1}, {"Co": 1.56}], "their_moment_within_spheres_in_the_crystal_μB": [{"Co": 1.34}, {"Co": 1.34}]}, "ground_state": {"method": "r²SCAN", "program": "dft", "energy_above_hull_meV_per_atom": 0, "magnetic_order": "antiferromagnetic"}, "notes_on_the_results": {"notes": ["Another cut of this face gives 1.92 J/m².", "Another cut of this face gives 2.16 J/m²."]}, "run_times": {"this_property": ["The learned potential PET-OMat, first guess at the structure, which DFT may not use (24 atoms): 10 s on 4 vCPUs (Intel Xeon).", "The learned potential PET-OMat, screening and relaxations of candidate slabs, 4 runs: from 74 s (at most 96 atoms, 1 face) to 6.0 min (at most 96 atoms, 7 faces) on 16 vCPUs (AMD EPYC), summing to 12 min.", "r²SCAN relaxation in a fixed cell, 6 runs (spin-polarised, cell with vacuum): from 86 s (48 atoms, 25 k-points, 5 steps) to 10 min (96 atoms, 15 k-points, 9 steps) on 16 vCPUs (AMD EPYC), summing to 25 min.", "r²SCAN single point, 10 runs (spin-polarised): from 2.1 min (24 atoms, 640 k-points) to 11 min (96 atoms, 35 k-points, cell with vacuum) on 16 vCPUs (AMD EPYC), summing to 48 min.", "Together these used 23 vCPU-hours.", "These runs were for 6 cuts of its faces together."]}}